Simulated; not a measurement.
{"step": "SiOC(CH3)(CHC(CH3)(O))* → acac* + Si*", "abbreviations": {"acac": "acetylacetonate, C5H7O2"}, "face": "Mo(110)", "about": "Part of a network of reactions for the thermal atomic layer deposition of Mo on itself. The slab was cut from the crystal at rev-vdW-DF2's lattice (a = 3.149 Å), and is 6.7 Å thick, with its lowest 50% of atoms held. In rev-vdW-DF2's tests of this slab with Cl, CO and an adatom, a finer k-mesh than the energies' moved an energy of adsorption by up to 0.03 eV (1.5%), a wider cell (where the site was the same) by 0.02 eV (0.8%), and more held layers by 0.02 eV (0.9%), where the percentages are of those energies' mean size. ", "method": "Plane-wave PAW DFT in our DFT code. rev-vdW-DF2 made the structures and vibrations, from starts that learned potentials proposed, and r²SCAN+rVV10, optB88-vdW and RPBE are single points on those structures. optB88-vdW is close kin to rev-vdW-DF2, so their agreement shows little, and RPBE has no dispersion, so it binds large fragments too weakly. A star marks what is adsorbed. Each fragment is alone in its cell on a clean face, where a film that grows is crowded and rough. Energies are electronic, with no zero-point energy unless they say so. The slab is Mo64, with its lowest 32 atoms held, in a cell of 1.12 nm² by 25 Å, with a dipole correction. Its k-mesh is 2×2 shifted for structures and 3×3 for energies, which are extrapolated from a Gaussian smearing of 0.2 eV. Each energy had a search for lower electronic states. rev-vdW-DF2's also tested for a magnet, and the other methods have spin only where it found one. Wavenumbers are with the slab held still, so by the reduced mass the stretch of a bond to one of its atoms is too low, by up to about half where that atom is much the lighter. Reactants and products are each at their lowest found, and apart, from runs that aren't among those timed here. Atoms count as bonded within 1.22 times the sum of their covalent radii plus 0.1 Å, and hollows of different stacking aren't told apart.", "search": "The learned potential PET-MAD began 18 scans and 40 guesses with the bonds half made, and refined the lowest, which it also tried at 24 other places. Another learned potential climbed from 32 copies of the lowest tops. DFT tried 3 of the lowest paths, and a lower one may exist. Moves between sites and conformers are taken to be faster than the step. One calculator jumped between all these structures, which is the likely cause of any warning on its trajectory's energy.", "known_errors": ["Against 15 barriers of small molecules on Ru, Rh, Ir and NiAl, derived from measurements (three are those of functionals that match molecular beams, one of them RPBE), the mean absolute error was 0.41 eV (46% of the mean size) in rev-vdW-DF2, 0.50 (55%) in r²SCAN+rVV10, 0.35 (39%) in optB88-vdW and 0.16 (18%) in RPBE. On average rev-vdW-DF2 put the 7 from the gas 0.56 eV (77%) too low, the 5 splittings on the surface 0.29 eV (31%) too low and the 3 recombinations 0.28 eV (22%) too high. In rev-vdW-DF2, 29 differences between them of over 0.2 eV (0.87 on average) were 58% off, and 86% had the right sign. So rev-vdW-DF2 missed our pass mark (0.2 eV and 25%, with differences under 50% off and 85% right in sign). RPBE met it. Trends between faces are barely tested. No measured case had a halogen, a precursor or a large ligand, or was on Mo or a silicide.", "A random 162 steps were searched again on PET-MAD alone, about three times as hard and from another seed. In rev-vdW-DF2 its top was over 0.1 eV lower (about 14% of a typical barrier) in 24, and that much higher in 11. Only 10 of the lower ones were converged saddles that lead to the products, and those were at most 0.5 eV lower.", "As a test of the program alone, VASP made r²SCAN+rVV10 single points on the same structures for 1099 steps of smaller fragments without spin. Its barriers differed from our DFT code's by a mean 0.004 eV (0.6% of their mean size), and by at most 0.03."], "outcome": "The top is a saddle that was converged on DFT's forces, with a negative curvature along its mode. DFT relaxations from its two sides gave the structures before and after it. Those could stop at 0.05 eV/Å, so either may be a shelf and no true minimum.", "top_above_the_reactants_eV": {"rev-vdW-DF2": -0.07, "r²SCAN+rVV10": 0.02, "optB88-vdW": -0.14, "RPBE": -0.16, "range": "0.18 eV, of values near zero (0.16 eV without RPBE)"}, "reaction_energy_eV": {"rev-vdW-DF2": -1.01, "r²SCAN+rVV10": -1.09, "optB88-vdW": -1.09, "RPBE": -1.22, "range": "0.21 eV, 19% of their mean size (0.08 eV without RPBE)", "signs": "agree"}, "rates": {"about": "By transition-state theory, at kT/h over the highest in free energy of the top and the two sides, with no tunnelling, diffusion or count of equivalent paths. Where two fragments meet, a constant is per site, and is to be multiplied by both coverages. The adsorbate's atoms vibrate harmonically on a rigid slab, with imaginary modes and those under 50 cm⁻¹ raised to that, which understates the entropy of what is loosely bound.", "°C": [200, 300, 400], "forward": {"rev-vdW-DF2_zero_point_change_to_the_top_eV": 0.03, "rev-vdW-DF2_prefactor_over_the_top_at_300_°C_per_s": "4.6e+12", "log10_rate_constant_per_s": {"rev-vdW-DF2": [13.0, 13.0, 13.0], "r²SCAN+rVV10": [12.1, 12.2, 12.3], "optB88-vdW": [13.0, 13.1, 13.1], "RPBE": [13.0, 13.1, 13.1], "range": [0.9, 0.9, 0.8], "range_without_RPBE": [0.9, 0.9, 0.8]}}, "backward": {"rev-vdW-DF2_zero_point_change_to_the_top_eV": -0.03, "rev-vdW-DF2_prefactor_over_the_top_at_300_°C_per_s": "4.9e+12", "log10_rate_constant_per_s": {"rev-vdW-DF2": [2.8, 4.7, 5.9], "r²SCAN+rVV10": [1.2, 3.2, 4.6], "optB88-vdW": [2.0, 4.1, 5.5], "RPBE": [0.7, 2.9, 4.5], "range": [2.1, 1.8, 1.4], "range_without_RPBE": [1.6, 1.5, 1.3]}}}, "in_rev-vdW-DF2": {"apart": {"SiOC(CH3)(CHC(CH3)(O))*": "C to 2 Mo (×3); O to 3 Mo; O to 2 Mo; Si to 3 Mo", "acac*": "C to 1 Mo (×2); O to 2 Mo (×2); C to 2 Mo", "Si*": "Si to 4 Mo"}, "along_the_path": {"before": {"eV_against_the_top_on_the_structures_mesh": 0.0, "parting_O14–Si15_Å": 2.04, "bonded": "C to 1 Mo (×2); O to 2 Mo (×2); C to 2 Mo; Si to 3 Mo"}, "top": {"eV_against_the_top_on_the_structures_mesh": 0.0, "parting_O14–Si15_Å": 2.1, "bonded": "C to 1 Mo (×2); O to 2 Mo (×2); C to 2 Mo; Si to 3 Mo"}, "after": {"eV_against_the_top_on_the_structures_mesh": -1.02, "parting_O14–Si15_Å": 4.39, "bonded": "C to 1 Mo (×2); O to 2 Mo (×2); C to 2 Mo; Si to 4 Mo"}}, "at_the_top": {"bonds_to_the_slab_Å": {"C5–Mo(s)": [2.22], "O6–Mo(s)": [2.11, 2.17], "C7–Mo(s)": [2.46, 2.55], "C9–Mo(s)": [2.24], "O14–Mo(s)": [2.14, 2.2], "Si15–Mo(s)": [2.48, 2.62, 2.75]}, "own_bonds_Å": {"C1–C5": 1.51, "C5–O6": 1.41, "C5–C7": 1.46, "C7–C9": 1.47, "C9–C10": 1.51, "C9–O14": 1.45, "O14–Si15": 2.1}, "bader_charge_e": -1.67, "bader_charges_e": {"C1": 0.04, "C5": 0.3, "O6": -1.08, "C7": -0.22, "C9": 0.2, "C10": 0.04, "O14": -1.16, "Si15": 0.12}, "work_function_eV": {"clean": 4.84, "with_it": 4.26}, "d_band_centre_of_the_bonded_atoms_when_clean_eV": -0.21, "largest_move_of_a_slab_atom_Å": 0.16, "wavenumbers_cm-1": "23 85 108 139 141 184 191 217 239 254 261 267 272 357 377 399 450 498 540 622 726 775 847 896 975 998 1011 1036 1107 1169 1209 1347 1350 1362 1402 1415 1426 1429 2889 2901 2940 2971 3014 3022 3039", "structure_Å": "C1 0.00 0.00 3.17; H2 1.04 0.18 2.83; H3 -0.15 0.58 4.10; H4 -0.11 -1.07 3.39; C5 -0.99 0.44 2.12; O6 -0.76 1.74 1.65; C7 -2.36 -0.04 2.17; H8 -2.44 -0.97 2.75; C9 -3.65 0.67 2.10; C10 -4.61 0.49 3.25; H11 -5.59 0.93 3.00; H12 -4.76 -0.58 3.45; H13 -4.23 0.98 4.16; O14 -3.51 2.07 1.73; Si15 -4.07 4.07 1.99; Mo(s) -1.12 -0.45 0.09; Mo(s) -2.06 2.37 0.11; Mo(s) 0.68 2.21 0.09; Mo(s) -3.84 -0.33 0.11; Mo(s) -4.79 2.29 0.02; Mo(s) -2.88 4.90 -0.02; Mo(s) -5.71 4.78 0.08"}}, "notes": ["In rev-vdW-DF2, optB88-vdW, RPBE the top lies below the reactants or the products, so the barrier is only the rise to the higher of those."], "doubts": ["Some of these results are doubtful; see the notes after them."], "notes_on_the_results": {"doubts": ["On a rigid slab the saddle has no imaginary mode, so its lowest one is left out of the rates."]}, "run_times": ["a search for a fragment's poses with the learned potential PET-MAD (79 atoms): 636 s on 16 vCPUs (Intel Xeon).", "a search for a step's saddles with the learned potential PET-MAD (79 atoms): 586 s on 16 vCPUs (AMD EPYC).", "rev-vdW-DF2 search for a saddle and its ends in our DFT code, with the learned potential PET-MAD choosing the steps (79 atoms): 779 s on 16 vCPUs (AMD EPYC).", "rev-vdW-DF2 relaxation of a slab in our DFT code (64 atoms): 29 s on 16 vCPUs (AMD EPYC).", "rev-vdW-DF2 single point on a slab in our DFT code, with a search for lower electronic states, 3 runs (64 to 79 atoms): 20 to 538 s each on 16 vCPUs (AMD EPYC).", "r²SCAN+rVV10 single point on a slab in our DFT code, with a search for lower electronic states, 2 runs (64 to 79 atoms): 166 to 234 s each on 16 vCPUs (AMD EPYC, Intel Xeon).", "optB88-vdW single point on a slab in our DFT code, with a search for lower electronic states, 2 runs (64 to 79 atoms): 41 to 57 s each on 16 vCPUs (AMD EPYC).", "RPBE single point on a slab in our DFT code, with a search for lower electronic states, 2 runs (64 to 79 atoms): 45 to 161 s each on 16 vCPUs (AMD EPYC, Intel Xeon).", "searches for saddles and their ends with a learned potential, and not DFT (79 atoms): 25 s on one shared H100.", "rev-vdW-DF2 force constants of an adsorbate by finite differences in our DFT code, 3 runs (79 atoms): 627 to 1,052 s each on 16 vCPUs (Intel Xeon)."]}